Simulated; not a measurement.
{"what": "The passage of one Cs atom through monolayer h-BN with a four-atom hole (one N and its three neighbours) whose 6 rim atoms each carry one H.", "series": ["Metals through monolayer h-BN with a four-atom hole (one N and its three neighbours) whose 6 rim atoms each carry one H (the metal changes)", "Cs through openings in monolayer h-BN (the opening changes)"], "method": "Plane-wave PAW DFT in our DFT code, with a smooth cutoff about 510 eV, Gaussian smearing of 0.01 eV, a dipole correction and a search for lower electronic states at each minimum and top. Structures, and every value that names no other method, are from r²SCAN+rVV10 on Γ alone, at its own lattice constant. The values of HSE06+rVV10, rev-vdW-DF2, RPBE are single points at those structures, and not their own minima or saddles. HSE06's rVV10 has our DFT code's own fitted damping. RPBE has no dispersion. The periodic cell is neutral, with one guest, and the sheet free-standing, with no substrate, metal film or field. Energies are static, with no zero-point or thermal terms, and with collinear spin and no spin–orbit coupling.", "search": "The learned potential PET-MAD-S 1.6 proposed the structures: it dropped the atom on up to ten spots of each face (or of one, where they're alike) and put it at 16 random places in the sheet, all within 3.1 Å of the defect's middle, and relaxed 7 ways through, of which 1 had its minima relaxed in DFT. The minima and tops given here were then relaxed in r²SCAN+rVV10, with every atom free and the cell fixed, the tops by a climbing elastic band. The atom was also dropped into the widest channel in r²SCAN+rVV10 itself. The path is the lowest over all those hops, which may be joined through copies by symmetry. Hops that looked far lower than the highest weren't climbed. No path was tried on which the atom stays behind in place of one of the sheet's, so a lower route may exist.", "lab_check": "The barriers are unchecked, as we found no measured one for a metal's passage through a known opening. Against related measurements, mostly on supported sheets or bulk crystals, r²SCAN+rVV10 missed two of our marks. Taking a top under the free atom's energy plus 0.3 eV as passable, it gave 4 of 5 reported outcomes (3 of them inferred with DFT's help), but not the only one that was blocked, Au at bilayer silica. For K on graphene it gave a binding 46% (0.46 eV) stronger, and a height just over 7% lower, than those on graphite, against marks of 25% and 7%. It met our marks on 6 bond lengths in graphene's holes (1.2% off on average; 4 are EXAFS fits of N-doped carbon powders) and on adatoms' sites and magnetism (5 of 6 right, but not Co's site).", "known_errors": "The search can miss a lower path or minimum. A second one, with other random starts and twice the effort, moved 5 of 58 random cases' barriers by over 0.1 eV: one down by 0.4 eV (53%), and four up by 8 to 14%. Another learned potential led DFT to a barrier over 0.1 eV lower in 2 of 27 (by 4 to 5%), and to such a deeper minimum in 1 of 28 (by 7% of its binding). Cells about twice as large moved 10 barriers by 0.05 eV on average (1.5% of their mean, but 45% of the smallest), and their binding energies by up to 7%, though the cases that depend most on the k-mesh weren't among them. In 4 cases VASP, on the same structures, differed by up to 0.02 eV in the barrier (at most 8%) and up to 0.13 eV in the binding energy (29% of that one).", "definitions": "A minimum counts if the guest has pulled none of the sheet's atoms from its place and lies within 3.9 Å of the defect's axis, or else only where no other was found. A landing is the lowest such one that an atom dropped from that side relaxed into, which can lie within the sheet, or at which the proposed paths stopped at over 0.5 Å from the middle on that side, if the way from there has the same top. A barrier is the path's top over that landing, so it leaves out the energy to get away again afterwards. The binding energy is the free atom's and the empty sheet's, less that of the deepest minimum that counts, which needn't lie on the path. A height is over the sheet's middle plane, as that lies about the atom. The solid metal is bcc Cs.", "empty_sheet": {"cell": "B33N35H6", "unstrained_lattice_constant_A": 2.499, "faces_are_alike": true, "widest_straight_channel_radius_to_the_nuclei_A": 1.78, "buckling_A": 1.79, "cell_moment_muB": {"r²SCAN+rVV10": 0.0, "HSE06+rVV10": 0.0, "rev-vdW-DF2": 0.0, "RPBE": 0.0}, "highest_filled_and_lowest_empty_level_from_the_upper_vacuum_eV": {"r²SCAN+rVV10": [-5.99, -0.99], "HSE06+rVV10": [-6.55, -1.15]}, "about": "This is the lowest form that was found from starts near the plain cut. One whose atoms have hopped to other sites could be lower.", "largest_move_as_the_opening_relaxed_A": 1.51}, "free_atom_moment_muB": {"r²SCAN+rVV10": 1.0, "HSE06+rVV10": 1.0, "rev-vdW-DF2": 1.0, "RPBE": 1.0}, "energies": {"barrier_from_above_eV": {"r²SCAN+rVV10": 2.67, "HSE06+rVV10": 2.73, "rev-vdW-DF2": 2.56, "RPBE": 2.73}, "binding_energy_eV": {"r²SCAN+rVV10": 0.36, "HSE06+rVV10": 0.35, "rev-vdW-DF2": 0.38, "RPBE": -0.06}, "top_over_the_free_atom_eV": {"r²SCAN+rVV10": 2.31, "HSE06+rVV10": 2.38, "rev-vdW-DF2": 2.18, "RPBE": 2.79}, "deepest_minimum_over_the_solid_metal_eV": {"r²SCAN+rVV10": 0.41}, "top_over_the_solid_metal_eV": {"r²SCAN+rVV10": 3.09}, "deepest_minimum_over_an_adatom_on_the_perfect_sheet_eV": {"r²SCAN+rVV10": -0.08, "HSE06+rVV10": -0.07, "rev-vdW-DF2": -0.08, "RPBE": -0.04}, "top_over_an_adatom_on_the_perfect_sheet_eV": {"r²SCAN+rVV10": 2.59, "HSE06+rVV10": 2.66, "rev-vdW-DF2": 2.48, "RPBE": 2.69}}, "agreement": {"barrier_from_above": "The 4 functionals span 0.17 eV (6% of r²SCAN+rVV10's value), and agree on the sign.", "binding_energy": "The 4 functionals span 0.44 eV (122% of r²SCAN+rVV10's value), and differ in sign.", "top_over_the_free_atom": "The 4 functionals span 0.61 eV (26% of r²SCAN+rVV10's value), and agree on the sign."}, "rates": {"about": "log₁₀ of the passages a second of an atom at the upper landing, by Arrhenius's law with an assumed, and not calculated, attempt frequency of 10¹³ per second. It leaves out getting away on the far side, and the atom's leaving by easier ways.", "at_100_C": {"r²SCAN+rVV10": -23.1, "HSE06+rVV10": -23.9, "rev-vdW-DF2": -21.6, "RPBE": -23.9, "spread_in_decades": 2.3}, "at_400_C": {"r²SCAN+rVV10": -7.0, "HSE06+rVV10": -7.4, "rev-vdW-DF2": -6.2, "RPBE": -7.4, "spread_in_decades": 1.3}}, "landing_from_above": {"height_A": 3.32, "nearest_neighbours_A": {"N": [3.55, 3.6], "B": [3.63, 3.64, 3.68]}, "guest_hirshfeld_moment_muB": 0.65, "guest_bader_charge_e": 0.25, "largest_move_of_a_sheet_atom_A": 0.08, "cell_moment_muB": {"r²SCAN+rVV10": 1.0, "HSE06+rVV10": 1.0, "rev-vdW-DF2": 1.0, "RPBE": 1.0}, "highest_filled_and_lowest_empty_level_from_the_upper_vacuum_eV": {"r²SCAN+rVV10": [-2.32, -1.53], "HSE06+rVV10": [-2.37, -1.76]}}, "top_of_the_path": {"height_A": 0.6, "nearest_neighbours_A": {"H": [2.55, 2.55, 2.67, 2.67, 2.72, 2.72], "N": [2.89, 2.89, 2.95, 2.95, 3.02, 3.02]}, "guest_hirshfeld_moment_muB": 0.46, "guest_bader_charge_e": 0.38, "largest_move_of_a_sheet_atom_A": 2.16, "cell_moment_muB": {"r²SCAN+rVV10": 1.0, "HSE06+rVV10": 1.0, "rev-vdW-DF2": 1.0, "RPBE": 1.0}, "highest_filled_and_lowest_empty_level_from_the_upper_vacuum_eV": {"r²SCAN+rVV10": [-2.34, -1.63], "HSE06+rVV10": [-2.4, -1.75]}, "energy_of_bending_the_sheet_alone_eV": 1.8}, "path": {"about": "From above to below, in r²SCAN+rVV10. Energies count from the landing from above, and the images' include the smearing's entropy.", "steps": [{"minimum_eV": 0.0, "height_A": 3.32, "nearest_neighbours_A": {"N": [3.55, 3.6], "B": [3.63, 3.64, 3.68]}}, {"hop": "climbed", "top_eV": 2.67, "images_height_A": [3.32, 3.37, 3.2, 2.44, 0.6, -1.54, -2.84, -3.28, -3.32], "images_eV": [0.0, 0.08, 0.51, 1.74, 2.67, 1.5, 0.42, 0.02, 0.0], "images_cell_moment_muB": [1.0, 1.0, 1.0, 1.0, 1.0, 1.0, 1.0, 1.0, 1.0]}, {"minimum_eV": 0.0, "height_A": -3.32, "nearest_neighbours_A": {"N": [3.55, 3.6], "B": [3.63, 3.64, 3.68]}}], "crosses_this_far_from_the_axis_A": 0.2}, "structures": {"about": "Cartesian positions in Å, from r²SCAN+rVV10, of the guest and of 24 of the sheet's atoms about its way.", "cell": [[14.996, 0.0, 0.0], [-7.498, 12.987, 0.0], [0.0, 0.0, 14.0]], "empty": ["B -2.49 2.89 -0.25", "N -1.26 2.27 -0.64", "B 1.25 -3.62 0.19", "N 1.32 -2.20 0.01", "N 2.57 -0.04 -0.01", "B 0.00 2.96 -0.64", "N 1.26 2.33 -0.90", "N 0.00 4.36 -0.31", "B 2.54 -1.47 0.00", "B 3.76 0.72 -0.18", "B 2.51 2.92 -0.52", "N 3.74 2.17 -0.34", "B -3.75 0.71 0.24", "N -2.59 -0.04 0.63", "N -3.72 2.15 -0.01", "B -1.27 -3.64 0.52", "B -2.57 -1.48 0.64", "N -1.39 -2.25 0.89", "H -0.58 -1.79 1.28", "H -1.76 0.47 0.88", "H -1.28 1.29 -0.89", "H 1.27 1.40 -1.28", "H 1.71 0.46 0.17", "H 0.46 -1.71 -0.17"], "landing_from_above": ["Cs 1.14 3.15 2.83", "B -2.50 2.89 -0.25", "N -1.26 2.27 -0.65", "B 1.25 -3.62 0.21", "N 1.32 -2.20 0.04", "N 2.56 -0.04 -0.01", "B -0.01 2.96 -0.66", "N 1.26 2.33 -0.90", "N 0.01 4.36 -0.31", "B 2.54 -1.47 0.01", "B 3.76 0.72 -0.19", "B 2.52 2.92 -0.53", "N 3.74 2.17 -0.34", "B -3.75 0.71 0.24", "N -2.60 -0.04 0.65", "N -3.72 2.15 0.00", "B -1.27 -3.63 0.54", "B -2.57 -1.48 0.65", "N -1.39 -2.25 0.92", "H -0.60 -1.79 1.34", "H -1.77 0.45 0.95", "H -1.28 1.28 -0.86", "H 1.27 1.38 -1.24", "H 1.71 0.43 0.22", "H 0.46 -1.70 -0.09"], "top_of_the_path": ["Cs 0.00 0.25 0.71", "B -2.51 2.90 -0.46", "N -1.29 2.32 -0.96", "B 1.32 -3.63 0.71", "N 1.59 -2.28 1.19", "N 2.87 -0.05 0.90", "B 0.00 2.98 -0.87", "N 1.29 2.32 -0.96", "N 0.00 4.37 -0.51", "B 2.74 -1.50 0.77", "B 3.83 0.71 0.13", "B 2.51 2.90 -0.46", "N 3.72 2.15 -0.15", "B -3.83 0.71 0.14", "N -2.87 -0.05 0.90", "N -3.72 2.15 -0.15", "B -1.32 -3.63 0.71", "B -2.74 -1.50 0.77", "N -1.59 -2.28 1.19", "H -0.98 -1.92 1.91", "H -2.38 0.46 1.62", "H -1.35 1.39 -1.36", "H 1.35 1.39 -1.36", "H 2.38 0.46 1.62", "H 0.99 -1.92 1.91"]}, "run_times": ["relaxation with r²SCAN+rVV10 in our DFT code (2 atoms): 4 s on 8 vCPUs (AMD EPYC).", "starting structures, relaxed by the learned potential PET-MAD-S 1.6 (74 atoms): 88 s on 4 vCPUs (AMD EPYC).", "r²SCAN+rVV10 relaxations in our DFT code, with searches for lower electronic states, 17 runs (74 to 75 atoms): 35 to 345 s each on 16 vCPUs (AMD EPYC, Intel Xeon).", "a search for resting places and paths, by the learned potential PET-MAD-S 1.6 (75 atoms): 1,268 s on 8 vCPUs (AMD EPYC).", "r²SCAN+rVV10 climbing elastic band in our DFT code, with a search for lower electronic states at its top (75 atoms): 1,362 s on 16 vCPUs (AMD EPYC 9755).", "single points in our DFT code, with searches for lower electronic states, by r²SCAN+rVV10, rev-vdW-DF2, RPBE, 4 runs (1 to 75 atoms): 43 to 384 s each on 16 vCPUs (AMD EPYC, Intel Xeon).", "HSE06+rVV10 single point in our DFT code, started from r²SCAN+rVV10's, with searches for lower electronic states, 2 runs (75 atoms): 17 to 18 s each on one H100.", "single points in our DFT code, with searches for lower electronic states, by r²SCAN+rVV10 (74 atoms): 35 s on 16 vCPUs (Intel Xeon).", "HSE06+rVV10 single point in our DFT code, started from r²SCAN+rVV10's, with searches for lower electronic states, 2 runs (1 to 74 atoms): 12 to 24 s each on one H200.", "r²SCAN+rVV10 relaxation of the solid metal in our DFT code (1 atoms): 27 s on 8 vCPUs (AMD EPYC)."]}